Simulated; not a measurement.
{"step": "Al(CH3)2Cl* → Al(CH3)Cl* + CH3*", "face": "Al₃Ta(110)", "about": "Part of a network of reactions for the thermal atomic layer deposition of Al3Ta on itself. The slab was cut from the crystal at rev-vdW-DF2's lattice (a = 3.846, c = 8.550 Å), and is 8.1 Å thick, with its lowest 57% of atoms held and Al outermost. In rev-vdW-DF2 it had the lowest surface energy of 23 endings of 9 low-index faces that aren't polar, each in its smallest cell, at chemical potentials midway between those of the film's equilibria with its two neighbouring solids. In rev-vdW-DF2's tests of this slab with Cl, CO and an adatom, a finer k-mesh than the energies' moved an energy of adsorption by up to 0.01 eV (0.7%), a wider cell (where the site was the same) by 0.01 eV (0.6%), and more held layers by 0.04 eV (2.3%), where the percentages are of those energies' mean size.", "method": "Plane-wave PAW DFT in our DFT code. rev-vdW-DF2 made the structures and vibrations, from starts that learned potentials proposed, and r²SCAN+rVV10, optB88-vdW and RPBE are single points on those structures. optB88-vdW is close kin to rev-vdW-DF2, so their agreement shows little, and RPBE has no dispersion, so it binds large fragments too weakly. A star marks what is adsorbed. Each fragment is alone in its cell on a clean face, where a film that grows is crowded and rough. Energies are electronic, with no zero-point energy unless they say so. The slab is Al66Ta18, with its lowest 48 atoms held, in a cell of 1.40 nm² by 25 Å, with a dipole correction. Its k-mesh is 2×2 shifted for structures and 3×3 for energies, which are extrapolated from a Gaussian smearing of 0.2 eV. Each energy had a search for lower electronic states. rev-vdW-DF2's also tested for a magnet, and the other methods have spin only where it found one. Wavenumbers are with the slab held still, so by the reduced mass the stretch of a bond to one of its atoms is too low, by up to about half where that atom is much the lighter. Reactants and products are each at their lowest found, and apart, from runs that aren't among those timed here. For a metal complex that any cycle doses, a whole silane, H2, O2, O3 and N2O, that is only among the forms in which it lands from the gas. Free molecules and solids were relaxed in rev-vdW-DF2 too, in cells and meshes of their own, and each method has one cutoff for them and the slab. Atoms count as bonded within 1.22 times the sum of their covalent radii plus 0.1 Å, and hollows of different stacking aren't told apart.", "search": "The learned potential PET-MAD began 18 scans and 40 guesses with the bonds half made, and refined the lowest, which it also tried at 24 other places. Another learned potential climbed from 32 copies of the lowest tops. DFT tried 4 of the lowest paths, and a lower one may exist. Moves between sites and conformers are taken to be faster than the step. One calculator jumped between all these structures, which is the likely cause of any warning on its trajectory's energy.", "known_errors": ["Against 15 barriers of small molecules on Ru, Rh, Ir and NiAl, derived from measurements (three are those of functionals that match molecular beams, one of them RPBE), the mean absolute error was 0.41 eV (46% of the mean size) in rev-vdW-DF2, 0.50 (55%) in r²SCAN+rVV10, 0.35 (39%) in optB88-vdW and 0.16 (18%) in RPBE. On average rev-vdW-DF2 put the 7 from the gas 0.56 eV (77%) too low, the 5 splittings on the surface 0.29 eV (31%) too low and the 3 recombinations 0.28 eV (22%) too high. In rev-vdW-DF2, 29 differences between them of over 0.2 eV (0.87 on average) were 58% off, and 86% had the right sign. So rev-vdW-DF2 missed our pass mark (0.2 eV and 25%, with differences under 50% off and 85% right in sign). RPBE met it. Trends between faces are barely tested. No measured case had a halogen, a precursor or a large ligand, or was on Mo or a silicide.", "In all 26 whole reactions that were checked against tabulated enthalpies (of metal halides, carbonyls and RuO₄), all four methods put the way from the gaseous precursor to the film too far uphill, by a mean 1.6 to 1.9 eV a molecule (47% to 57% of the mean size). Their spread doesn't show this error, and how it's shared among the steps is unknown.", "A random 162 steps were searched again on PET-MAD alone, about three times as hard and from another seed. In rev-vdW-DF2 its top was over 0.1 eV lower (about 14% of a typical barrier) in 24, and that much higher in 11. Only 10 of the lower ones were converged saddles that lead to the products, and those were at most 0.5 eV lower.", "As a test of the program alone, VASP made r²SCAN+rVV10 single points on the same structures for 1099 steps of smaller fragments without spin. Its barriers differed from our DFT code's by a mean 0.004 eV (0.6% of their mean size), and by at most 0.03."], "outcome": "The top is a saddle that was converged on DFT's forces, with a negative curvature along its mode. DFT relaxations from its two sides gave the structures before and after it. Those could stop at 0.05 eV/Å, so either may be a shelf and no true minimum. The Al–C distance is already 2.66 Å in the minimum before this saddle, which is past what counts as a bond. DFT also followed that first stretch, and its top lies 0.41 eV lower in rev-vdW-DF2, though that is no converged saddle.", "top_above_the_reactants_eV": {"rev-vdW-DF2": 0.43, "r²SCAN+rVV10": 0.47, "optB88-vdW": 0.45, "RPBE": 0.39, "range": "0.08 eV, 18% of their mean size (0.04 eV without RPBE)"}, "top_above_the_free_molecule_eV": {"rev-vdW-DF2": -1.08, "r²SCAN+rVV10": -1.23, "optB88-vdW": -1.03, "RPBE": -0.23, "range": "1.00 eV, 112% of their mean size (0.20 eV without RPBE)", "signs": "agree"}, "reaction_energy_eV": {"rev-vdW-DF2": 0.25, "r²SCAN+rVV10": 0.37, "optB88-vdW": 0.23, "RPBE": 0.09, "range": "0.28 eV, 119% of their mean size (0.14 eV without RPBE)", "signs": "agree"}, "rates": {"about": "By transition-state theory, at kT/h over the highest in free energy of the top and the two sides, with no tunnelling, diffusion or count of equivalent paths. Where two fragments meet, a constant is per site, and is to be multiplied by both coverages. The adsorbate's atoms vibrate harmonically on a rigid slab, with imaginary modes and those under 50 cm⁻¹ raised to that, which understates the entropy of what is loosely bound.", "°C": [200, 300, 400], "forward": {"rev-vdW-DF2_zero_point_change_to_the_top_eV": -0.04, "rev-vdW-DF2_prefactor_over_the_top_at_300_°C_per_s": "1.1e+13", "log10_rate_constant_per_s": {"rev-vdW-DF2": [8.8, 9.6, 10.1], "r²SCAN+rVV10": [8.4, 9.3, 9.9], "optB88-vdW": [8.6, 9.4, 10.0], "RPBE": [9.2, 9.9, 10.4], "range": [0.8, 0.6, 0.5], "range_without_RPBE": [0.4, 0.3, 0.2]}}, "backward": {"rev-vdW-DF2_zero_point_change_to_the_top_eV": -0.02, "rev-vdW-DF2_prefactor_over_the_top_at_300_°C_per_s": "4.5e+11", "log10_rate_constant_per_s": {"rev-vdW-DF2": [9.9, 10.2, 10.5], "r²SCAN+rVV10": [10.8, 11.0, 11.1], "optB88-vdW": [9.5, 9.9, 10.2], "RPBE": [8.7, 9.2, 9.6], "range": [2.1, 1.8, 1.5], "range_without_RPBE": [1.3, 1.1, 0.9]}}, "from_the_gas": {"about": "Of an ideal gas that is trapped at every collision, and then either leaves or takes this step, on 15 sites a nm².", "collisions_per_site_and_s_at_10_Pa": [8400.0, 7600.0, 7000.0], "log10_chance_per_collision": {"rev-vdW-DF2": [0.0, 0.0, 0.0], "r²SCAN+rVV10": [0.0, 0.0, 0.0], "optB88-vdW": [0.0, 0.0, 0.0], "RPBE": [-2.8, -3.1, -3.3], "range": [2.8, 3.1, 3.3], "range_without_RPBE": [0.0, 0.0, 0.0]}}}, "in_rev-vdW-DF2": {"apart": {"Al(CH3)2Cl*": "Al to 3 Al and 1 Ta; C to 1 Al; Cl to 1 Al", "Al(CH3)Cl*": "Al to 4 Al and 1 Ta; Cl to 1 Al", "CH3*": "C to 1 Al"}, "along_the_path": {"before": {"eV_against_the_top_on_the_structures_mesh": -0.41, "parting_Al1–C6_Å": 2.66, "bonded": "Al to 4 Al and 1 Ta; C to 1 Al; Cl to 1 Al"}, "top": {"eV_against_the_top_on_the_structures_mesh": 0.0, "parting_Al1–C6_Å": 3.65, "bonded": "Al to 4 Al and 1 Ta; C to 2 Al; Cl to 1 Al"}, "after": {"eV_against_the_top_on_the_structures_mesh": -0.22, "parting_Al1–C6_Å": 4.86, "bonded": "Al to 4 Al and 1 Ta; C to 1 Al; Cl to 1 Al"}}, "at_the_top": {"bonds_to_the_slab_Å": {"Al1–Ta(s)": [2.68], "Al1–Al(s)": [2.82, 2.96, 3.0, 3.16], "C6–Al(s)": [2.19, 2.27], "Cl10–Al(s)": [2.4]}, "own_bonds_Å": {"Al1–C2": 1.97, "Al1–Cl10": 2.37}, "bader_charge_e": -1.18, "bader_charges_e": {"Al1": 1.25, "C2": -0.72, "C6": -0.87, "Cl10": -0.88}, "work_function_eV": {"clean": 4.01, "with_it": 4.0}, "d_band_centre_of_the_bonded_atoms_when_clean_eV": 0.47, "largest_move_of_a_slab_atom_Å": 0.12, "wavenumbers_cm-1": "35 56 62 80 91 132 137 163 172 213 226 291 344 426 610 617 620 656 1174 1176 1361 1377 1389 1394 2838 2890 2920 2989 3003 3004", "structure_Å": "Al1 0.00 0.00 1.46; C2 0.87 0.68 3.10; H3 1.19 -0.16 3.73; H4 1.74 1.32 2.90; H5 0.14 1.27 3.68; C6 -3.00 2.04 1.86; H7 -2.08 2.54 2.25; H8 -3.77 2.68 2.35; H9 -3.05 1.03 2.29; Cl10 -1.51 -1.55 2.44; Ta(s) -0.22 0.14 -1.21; Al(s) 1.19 -2.06 -0.05; Al(s) -1.65 2.30 0.05; Al(s) -1.63 -2.06 0.09; Al(s) 1.17 2.32 -0.03; Al(s) -4.26 2.26 0.09"}}, "doubts": ["Some of these results are doubtful; see the notes after them."], "notes_on_the_results": {"doubts": ["On a rigid slab the saddle has no imaginary mode, so its lowest one is left out of the rates."]}, "run_times": ["a search for a fragment's poses with the learned potential PET-MAD (94 atoms): 876 s on 16 vCPUs (AMD EPYC).", "a search for a step's saddles with the learned potential PET-MAD (94 atoms): 531 s on 16 vCPUs (AMD EPYC).", "rev-vdW-DF2 search for a saddle and its ends in our DFT code, with the learned potential PET-MAD choosing the steps, 3 runs (94 atoms): 306 to 978 s each on 16 vCPUs (AMD EPYC).", "rev-vdW-DF2 relaxation of a slab in our DFT code (84 atoms): 35 s on 16 vCPUs (AMD EPYC).", "rev-vdW-DF2 single point on a slab in our DFT code, with a search for lower electronic states, 3 runs (84 to 94 atoms): 18 to 295 s each on 16 vCPUs (AMD EPYC).", "r²SCAN+rVV10 single point on a slab in our DFT code, with a search for lower electronic states, 2 runs (84 to 94 atoms): 126 to 233 s each on 16 vCPUs (AMD EPYC).", "optB88-vdW single point on a slab in our DFT code, with a search for lower electronic states, 2 runs (84 to 94 atoms): 29 to 51 s each on 16 vCPUs (AMD EPYC).", "RPBE single point on a slab in our DFT code, with a search for lower electronic states, 2 runs (84 to 94 atoms): 28 to 39 s each on 16 vCPUs (AMD EPYC).", "searches for saddles and their ends with a learned potential, and not DFT (94 atoms): 11 s on one shared H100.", "rev-vdW-DF2 force constants of an adsorbate by finite differences in our DFT code, 2 runs (94 atoms): 650 to 1,150 s each on 16 vCPUs (Intel Xeon)."]}